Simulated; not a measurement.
{"formula": "MnNi7Sb2As2", "space_group": "I4/mmm", "property": "relaxed structure and formation energy", "method": {"name": "r²SCAN", "program": "dft", "known_error": "On magnetic metals in our tests, it missed measured formation enthalpies by 0.08 eV per atom and volumes by 2% on average. Its competing phases and elements may have used any of our builds. Put on one zero, their energies agreed within 0.13 meV per atom in nine of ten, but about one magnetic run in fifty ended in another state."}, "notes": ["A learned potential took the relaxation's first steps, and DFT finished it. No distortion of lower symmetry was looked for, except any that an order of spins or orbitals brings, so the crystal may be unstable against one.", "The values with spin–orbit coupling rest on a further run, with no atom moved and the spins started along c. All the others leave it out.", "The hull is built from a list of measured and predicted phases of these elements, in the same method. Most of those were relaxed by a learned potential and then loosely by DFT, which in a few left the potential's cell as it was.", "In our tests the cohesive energies of 22 transition metals missed by 0.4 eV per atom on average, and a compound carries its elements' errors in proportion.", "The states at the Fermi level are averaged over about 0.1 eV.", "A label such as Ni1 counts that element's sites, in the structure's order.", "Our list of phases has no other structure of this formula, so none was compared.", "r²SCAN can give a metal moments that are too large, or that the real one lacks, and can choose the wrong order."], "caution": "Some of these results are doubtful; see the notes after them.", "structure": {"cell": {"a": 3.584, "c": 28.3}, "sites": [["Mn", "2a", 0, 0, 0], ["Ni", "2b", 0, 0, 0.5], ["Ni", "4e", 0, 0, 0.3042], ["Ni", "8g", 0, 0.5, 0.063], ["Sb", "4e", 0, 0, 0.2121], ["As", "4e", 0, 0, 0.3859]], "relaxed_in": "r²SCAN", "before_relaxation": {"source": "a calculated one from the Alexandria database", "space_group": "I4/mmm", "cell": {"a": 3.613, "c": 28.533}, "sites": [["Mn", "2a", 0, 0, 0], ["Ni", "2b", 0, 0, 0.5], ["Ni", "4e", 0, 0, 0.3042], ["Ni", "8g", 0, 0.5, 0.0627], ["Sb", "4e", 0, 0, 0.212], ["As", "4e", 0, 0, 0.3857]]}}, "values": {"formation_energy_eV_per_atom": -0.177, "energy_above_hull_meV_per_atom": 95, "cohesive_energy_eV_per_atom": 4.06, "band_gap_eV": 0.0, "states_at_fermi_level_per_eV_per_atom": 0.48, "unenhanced_sommerfeld_coefficient_mJ_per_K2_per_mol_of_atoms": 1.13, "density_g_per_cm3": 7.85, "volume_Å3_per_atom": 15.15, "magnetic_order": "ferromagnetic", "kind_of_order_is_decided_in_this_method": false, "net_moment_μB_per_formula_unit": 4.27, "formation_energy_with_spin_orbit_eV_per_atom": -0.175, "band_gap_with_spin_orbit_eV": 0.0, "states_at_fermi_level_with_spin_orbit_per_eV_per_atom": 0.48, "dimensions_of_bonding": 3, "is_polar": false, "nearest_neighbours_Å": {"Ni–As": 2.3, "Mn–Ni": 2.53, "Ni–Ni": 2.53, "Ni–Sb": 2.58}, "neighbours": {"Mn": "12 Ni at 2.53 Å [cuboctahedron]", "Ni1": "8 Ni at 2.53 Å and 4 Mn at 2.53 Å [cuboctahedron]", "Ni2": "1 As at 2.31 Å and 5 Sb (4 at 2.58 and 1 at 2.60 Å)", "Ni3": "2 As at 2.30 Å, 2 Mn at 2.53 Å and 6 Ni at 2.53 Å", "Sb": "5 Ni (4 at 2.58 and 1 at 2.60 Å) [square pyramid]", "As": "5 Ni (4 at 2.30 and 1 at 2.31 Å)"}, "shortest_distances_of_other_pairs_Å": {"Sb–Sb": 3.32, "Mn–Mn": 3.58}, "lowest_mixture_of_other_formulas": [{"formula": "Ni11As8", "space_group": "P4_12_12", "share_of_atoms": 0.396, "formation_energy_eV_per_atom": -0.309, "structure_is_from": "the Materials Project"}, {"formula": "NiSb", "space_group": "P6_3/mmc", "share_of_atoms": 0.292, "formation_energy_eV_per_atom": -0.255, "structure_is_from": "the Materials Project"}, {"formula": "MnNi3", "space_group": "Pm-3m", "share_of_atoms": 0.25, "formation_energy_eV_per_atom": -0.203, "structure_is_from": "the Materials Project"}, {"formula": "MnNiSb", "space_group": "F-43m", "share_of_atoms": 0.062, "formation_energy_eV_per_atom": -0.38, "structure_is_from": "the Materials Project"}], "energy_above_that_mixture_meV_per_atom": 95}, "notes_on_the_results": {"notes": ["The formation energy is relative to antiferromagnetic δ-Mn (lower in r²SCAN than its usual form), ferromagnetic fcc Ni, rhombohedral Sb and black As (not its usual form).", "The magnetic order is undecided, since the lowest states are too close to rank with confidence."]}, "run_times": {"relaxation_and_ground_state": ["The learned potential PET-OMat, first guess at the structure, which DFT may not use (12 atoms): 9 s on 4 vCPUs (AMD EPYC).", "r²SCAN single point, 3 runs (12 atoms, spin-polarised): from 13 s (49 k-points) to 37 s (256 k-points, light settings) on 4 vCPUs (Intel Xeon), summing to 84 s.", "r²SCAN single point, 8 runs (spin-polarised): from 14 s (12 atoms, 392 k-points, light settings) to 4.9 min (48 atoms, 144 k-points, light settings) on 16 vCPUs (Intel Xeon), summing to 8.4 min.", "r²SCAN relaxation (12 atoms, 256 k-points, spin-polarised, 5 steps): 23 s on 16 vCPUs (Intel Xeon).", "r²SCAN single point with band energies (12 atoms, 484 k-points, bands at 151 k-points, spin-polarised): 40 s on 16 vCPUs (Intel Xeon).", "r²SCAN single point with density of states (12 atoms, 121 k-points, 968-point k-mesh for the density of states, spin-polarised): 28 s on 16 vCPUs (Intel Xeon).", "r²SCAN+SOC single point with density of states (12 atoms, 121 k-points, 968-point k-mesh for the density of states): 75 s on 16 vCPUs (Intel Xeon).", "Together these used 3.1 vCPU-hours."]}}